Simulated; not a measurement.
{"step": "CH3N* → CH2N* + H*", "face": "CoAl(110)", "about": "Part of a network of reactions for the thermal atomic layer deposition of CoAl on itself. The slab was cut from the crystal at rev-vdW-DF2's lattice (a = 2.839 Å), and is 6.2 Å thick, with its lowest 50% of atoms held and Al and Co outermost. It's the face that NiAl and RhAl have lowest in rev-vdW-DF2, and its surface energy is 5% above that of CoAl's own lowest, (210), at the middle of the film's range of chemical potentials. In rev-vdW-DF2's tests of this slab with Cl, CO and an adatom, a finer k-mesh than the energies' moved an energy of adsorption by up to 0.02 eV (0.8%), a wider cell (where the site was the same) by 0.006 eV (0.3%), and more held layers by 0.04 eV (1.9%), where the percentages are of those energies' mean size. The clean slab has no moment in rev-vdW-DF2, but r²SCAN+rVV10 has a magnetic state that is 41 meV an atom lower, which isn't used.", "method": "Plane-wave PAW DFT in our DFT code. rev-vdW-DF2 made the structures and vibrations, from starts that learned potentials proposed, and r²SCAN+rVV10, optB88-vdW and RPBE are single points on those structures. optB88-vdW is close kin to rev-vdW-DF2, so their agreement shows little, and RPBE has no dispersion, so it binds large fragments too weakly. A star marks what is adsorbed. Each fragment is alone in its cell on a clean face, where a film that grows is crowded and rough. Energies are electronic, with no zero-point energy unless they say so. The slab is Al32Co32, with its lowest 32 atoms held, in a cell of 0.91 nm² by 22.5 Å, with a dipole correction. Its k-mesh is 2×2 shifted for structures and 3×3 shifted for energies, which are extrapolated from a Gaussian smearing of 0.2 eV. Each energy had a search for lower electronic states. rev-vdW-DF2's also tested for a magnet, and the other methods have spin only where it found one. Wavenumbers are with the slab held still, so by the reduced mass the stretch of a bond to one of its atoms is too low, by up to about half where that atom is much the lighter. Reactants and products are each at their lowest found, and apart, from runs that aren't among those timed here. Atoms count as bonded within 1.22 times the sum of their covalent radii plus 0.1 Å, and hollows of different stacking aren't told apart.", "search": "The learned potential PET-MAD began 18 scans and 40 guesses with the bonds half made, and refined the lowest, which it also tried at 24 other places. Another learned potential climbed from 32 copies of the lowest tops. DFT tried 1 of the lowest paths, and a lower one may exist. Moves between sites and conformers are taken to be faster than the step. One calculator jumped between all these structures, which is the likely cause of any warning on its trajectory's energy.", "known_errors": ["Against 15 barriers of small molecules on Ru, Rh, Ir and NiAl, derived from measurements (three are those of functionals that match molecular beams, one of them RPBE), the mean absolute error was 0.41 eV (46% of the mean size) in rev-vdW-DF2, 0.50 (55%) in r²SCAN+rVV10, 0.35 (39%) in optB88-vdW and 0.16 (18%) in RPBE. On average rev-vdW-DF2 put the 7 from the gas 0.56 eV (77%) too low, the 5 splittings on the surface 0.29 eV (31%) too low and the 3 recombinations 0.28 eV (22%) too high. In rev-vdW-DF2, 29 differences between them of over 0.2 eV (0.87 on average) were 58% off, and 86% had the right sign. So rev-vdW-DF2 missed our pass mark (0.2 eV and 25%, with differences under 50% off and 85% right in sign). RPBE met it. Trends between faces are barely tested. No measured case had a halogen, a precursor or a large ligand, or was on Mo or a silicide.", "A random 162 steps were searched again on PET-MAD alone, about three times as hard and from another seed. In rev-vdW-DF2 its top was over 0.1 eV lower (about 14% of a typical barrier) in 24, and that much higher in 11. Only 10 of the lower ones were converged saddles that lead to the products, and those were at most 0.5 eV lower.", "As a test of the program alone, VASP made r²SCAN+rVV10 single points on the same structures for 1099 steps of smaller fragments without spin. Its barriers differed from our DFT code's by a mean 0.004 eV (0.6% of their mean size), and by at most 0.03."], "outcome": "The top is a saddle that was converged on DFT's forces, with a negative curvature along its mode. DFT relaxations from its two sides gave the structures before and after it. Those could stop at 0.05 eV/Å, so either may be a shelf and no true minimum.", "top_above_the_reactants_eV": {"rev-vdW-DF2": 0.37, "r²SCAN+rVV10": 0.25, "optB88-vdW": 0.47, "RPBE": 0.51, "range": "0.26 eV, 65% of their mean size (0.22 eV without RPBE)"}, "reaction_energy_eV": {"rev-vdW-DF2": -0.45, "r²SCAN+rVV10": -0.58, "optB88-vdW": -0.36, "RPBE": -0.3, "range": "0.28 eV, 66% of their mean size (0.22 eV without RPBE)", "signs": "agree"}, "rates": {"about": "By transition-state theory, at kT/h over the highest in free energy of the top and the two sides, with no tunnelling, diffusion or count of equivalent paths. Where two fragments meet, a constant is per site, and is to be multiplied by both coverages. The adsorbate's atoms vibrate harmonically on a rigid slab, with imaginary modes and those under 50 cm⁻¹ raised to that, which understates the entropy of what is loosely bound.", "°C": [200, 300, 400], "forward": {"rev-vdW-DF2_zero_point_change_to_the_top_eV": -0.13, "rev-vdW-DF2_prefactor_over_the_top_at_300_°C_per_s": "2.6e+12", "log10_rate_constant_per_s": {"rev-vdW-DF2": [9.7, 10.2, 10.6], "r²SCAN+rVV10": [11.0, 11.3, 11.5], "optB88-vdW": [8.8, 9.4, 9.9], "RPBE": [8.3, 9.0, 9.5], "range": [2.7, 2.3, 2.0], "range_without_RPBE": [2.2, 1.9, 1.6]}}, "backward": {"rev-vdW-DF2_zero_point_change_to_the_top_eV": 0.01, "rev-vdW-DF2_prefactor_over_the_top_at_300_°C_per_s": "6.2e+12", "log10_rate_constant_per_s": {"rev-vdW-DF2": [3.9, 5.4, 6.6], "r²SCAN+rVV10": [3.7, 5.3, 6.5], "optB88-vdW": [3.8, 5.4, 6.5], "RPBE": [4.0, 5.6, 6.7], "range": [0.3, 0.3, 0.2], "range_without_RPBE": [0.2, 0.1, 0.1]}}}, "in_rev-vdW-DF2": {"apart": {"CH3N*": "N to 1 Al and 2 Co", "CH2N*": "C to 1 Co; N to 1 Al and 2 Co", "H*": "H to 2 Co"}, "along_the_path": {"before": {"eV_against_the_top_on_the_structures_mesh": -0.05, "parting_C1–H4_Å": 1.22, "bonded": "C to 1 Co; H to 1 Co; N to 1 Al and 2 Co"}, "top": {"eV_against_the_top_on_the_structures_mesh": 0.0, "parting_C1–H4_Å": 1.49, "bonded": "C to 1 Co; H to 1 Co; N to 1 Al and 2 Co"}, "after": {"eV_against_the_top_on_the_structures_mesh": -0.59, "parting_C1–H4_Å": 2.51, "bonded": "C to 1 Co; H to 1 Al and 2 Co; N to 1 Al and 2 Co"}}, "at_the_top": {"bonds_to_the_slab_Å": {"C1–Co(s)": [2.11], "H4–Co(s)": [1.55], "N5–Al(s)": [1.86], "N5–Co(s)": [1.89, 2.0]}, "own_bonds_Å": {"C1–H2": 1.1, "C1–H3": 1.1, "C1–N5": 1.38}, "bader_charge_e": -1.05, "bader_charges_e": {"C1": 0.36, "H2": 0.04, "H3": 0.05, "H4": -0.1, "N5": -1.4}, "work_function_eV": {"clean": 5.0, "with_it": 4.48}, "d_band_centre_of_the_bonded_atoms_when_clean_eV": -0.72, "largest_move_of_a_slab_atom_Å": 0.23, "wavenumbers_cm-1": "688i 202 269 361 426 478 513 929 1138 1143 1223 1452 1810 2932 3004", "structure_Å": "C1 0.00 0.00 2.00; H2 -0.92 0.24 2.55; H3 0.91 0.05 2.62; H4 0.14 1.34 1.37; N5 -0.07 -1.03 1.09; Co(s) 0.18 0.63 0.00; Al(s) 1.25 -1.83 0.04; Co(s) -1.43 -1.55 -0.12"}}, "run_times": ["a search for a fragment's poses with the learned potential PET-MAD (69 atoms): 125 s on 16 vCPUs (AMD EPYC).", "a search for a step's saddles with the learned potential PET-MAD (69 atoms): 430 s on 16 vCPUs (AMD EPYC).", "rev-vdW-DF2 search for a saddle and its ends in our DFT code, with the learned potential PET-MAD choosing the steps (69 atoms): 279 s on 16 vCPUs (AMD EPYC).", "rev-vdW-DF2 relaxation of a slab in our DFT code (64 atoms): 17 s on 16 vCPUs (AMD EPYC).", "rev-vdW-DF2 single point on a slab in our DFT code, with a search for lower electronic states, 3 runs (64 to 69 atoms): 11 to 619 s each on 16 vCPUs (AMD EPYC).", "r²SCAN+rVV10 single point on a slab in our DFT code, with a search for lower electronic states, 2 runs (64 to 69 atoms): 62 to 121 s each on 16 vCPUs (AMD EPYC).", "optB88-vdW single point on a slab in our DFT code, with a search for lower electronic states, 2 runs (64 to 69 atoms): 23 to 34 s each on 16 vCPUs (AMD EPYC).", "RPBE single point on a slab in our DFT code, with a search for lower electronic states, 2 runs (64 to 69 atoms): 15 to 36 s each on 16 vCPUs (AMD EPYC).", "searches for saddles and their ends with a learned potential, and not DFT (69 atoms): 20 s on one shared H100.", "rev-vdW-DF2 force constants of an adsorbate by finite differences in our DFT code (69 atoms): 462 s on 16 vCPUs (AMD EPYC)."]}